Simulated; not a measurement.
{"material": "GaN with Zn on 8.33% of the cation sites and Si on 8.33% of the cation sites, stress-free", "wanted": "its permittivity, stiffness and piezoelectric constants", "series": ["Wurtzites with 4 Zn on cation sites and 4 Si on cation sites, in a cell of 48 formula units, stress-free: the host changes", "GaN with 4 X on cation sites and 4 Si on cation sites, in a cell of 48 formula units, stress-free: the element X changes", "GaN with 4 Zn on cation sites and 4 X on cation sites, in a cell of 48 formula units, stress-free: the element X changes", "GaN with n Zn on cation sites and n Si on cation sites, in a cell of 48 formula units, stress-free: the number n changes"], "method": "Plane-wave PAW DFT in our DFT code, at 0 K, in a neutral periodic cell of 48 formula units, Ga40Zn4Si4N48, with a smooth cutoff centred at 570 eV (510 in HSE06). Structures were searched with the learned potential PET-MAD, and relaxed on the forces of r²SCAN+rVV10. The cations are in one fixed quasi-random arrangement. The cell's a and c are relaxed, and it keeps its hexagonal shape. Values in r²SCAN, PBEsol, LDA and HSE06 are each relaxed again in that functional, on its own lattice. Gaps are between the last filled and the first empty level on four k-points that include Γ, after a search for lower electronic states. Optical permittivities and Born charges are by perturbation theory, on k-points that our DFT code refines. The ions' harmonic response, the stiffness and the Berry phases are by finite differences on a shifted 2×2×2 k-mesh, and in HSE06 on those four points.", "definitions": "Permittivities are relative and at fixed strain, stiffnesses are at fixed field, and piezoelectric constants are the proper ones. All are those of one domain, with no part from moving walls, hopping defects or a change of phase. Axis 3 is c, from a cation to the anion that it bonds along c, and the tensors are averaged about it. d33f = e33/C33 and e31f = e31 − e33·C13/C33 are a clamped film's, kt² = e33²/(e33² + ε₀·ε33·C33), and the sound speed is the longitudinal one at open circuit. The effective polar frequency is that at which one vibration with all the Born charges' strength would give the ions' part of the permittivity. The shifts are means along axis 3, for a field or a strain along it, and linearity is tested only there. Coordinations are Hoppe's effective ones.", "known_errors": ["Mean errors of r²SCAN+rVV10 against measurements at room temperature, with marks that were set beforehand: undoped wurtzites' stiffness, 5% on 15 values (mark 10%); undoped wurtzites' piezoelectric constants, 17% on 6 values (mark 20%); undoped wurtzites' static permittivity, 8% on 5 values (mark 15%); d33 in wurtzite alloys other than AlScN, 57% on 4 values (mark 30%), which misses; their gain in d33, 37% on 6 changes with doping (mark 50%); wurtzites' optical permittivity, 12% on 11 values (mark 10%) and 37% on 5 changes with doping (mark 50%), which misses.", "For GaN alone, the sizes were off by these amounts: static permittivity +0 to +1% (2 values); stiffness −2 to +5% (5 values); optical permittivity +1% (1 value).", "Most alloys' measured values are films' or resonators', and laboratories differ by up to about half, so that error may not all be the method's. Strained films, GaN's piezoelectric constants and hosts other than AlN, GaN and ZnO weren't checked against measurements.", "Against denser k-meshes, in three alloys, the semilocal permittivities, stiffnesses and e33 moved by 0.2% at most, and the shears' e by under 2%.", "In 8 polar cells VASP, along our DFT code's patterns of shifts, differed on average by 12.6% in the ions' part of ε33, 1.2% in e33 and 0.3% in C33.", "In 12 nitride alloys, the standard deviation between two or three quasi-random arrangements was 0 to 8% in e33, 1 to 12% in d33f and 0 to 5% in ε33."], "phases": {"wurtzite": {"static_permittivity_33": {"r²SCAN+rVV10": 10.88, "r²SCAN": 10.99, "PBEsol": 11.59, "LDA": 11.09, "HSE06": 10.65}, "static_permittivity_11": {"r²SCAN+rVV10": 9.79, "r²SCAN": 9.87, "PBEsol": 10.4, "LDA": 9.99, "HSE06": 9.52}, "optical_permittivity_33": {"r²SCAN+rVV10": 5.54, "r²SCAN": 5.53, "PBEsol": 6.05, "LDA": 5.85, "HSE06": 5.2}, "optical_permittivity_11": {"r²SCAN+rVV10": 5.35, "r²SCAN": 5.34, "PBEsol": 5.83, "LDA": 5.64, "HSE06": 5.04}, "e33_C_per_m2": {"r²SCAN+rVV10": 0.74, "r²SCAN": 0.67, "PBEsol": 0.71, "LDA": 0.78, "HSE06": 0.71}, "e31_C_per_m2": {"r²SCAN+rVV10": -0.45, "r²SCAN": -0.41, "PBEsol": -0.44, "LDA": -0.48, "HSE06": -0.42}, "e15_C_per_m2": {"r²SCAN+rVV10": -0.3, "r²SCAN": -0.27, "PBEsol": -0.28, "LDA": -0.31, "HSE06": -0.28}, "d33_pm_per_V": {"r²SCAN+rVV10": 2.6, "r²SCAN": 2.4, "PBEsol": 2.7, "LDA": 2.7, "HSE06": 2.5}, "d31_pm_per_V": {"r²SCAN+rVV10": -1.4, "r²SCAN": -1.3, "PBEsol": -1.5, "LDA": -1.5, "HSE06": -1.3}, "d15_pm_per_V": {"r²SCAN+rVV10": -3.2, "r²SCAN": -2.8, "PBEsol": -3.2, "LDA": -3.3, "HSE06": -2.9}, "d33f_pm_per_V": {"r²SCAN+rVV10": 1.88, "r²SCAN": 1.72, "PBEsol": 1.91, "LDA": 1.95, "HSE06": 1.81}, "e31f_C_per_m2": {"r²SCAN+rVV10": -0.63, "r²SCAN": -0.58, "PBEsol": -0.62, "LDA": -0.68, "HSE06": -0.6}, "thickness_coupling_kt2_percent": {"r²SCAN+rVV10": 1.4, "r²SCAN": 1.2, "PBEsol": 1.3, "LDA": 1.5, "HSE06": 1.3}, "C33_GPa": {"r²SCAN+rVV10": 395, "r²SCAN": 390, "PBEsol": 373, "LDA": 400, "HSE06": 390}, "C11_GPa": {"r²SCAN+rVV10": 360, "r²SCAN": 357, "PBEsol": 339, "LDA": 362, "HSE06": 362}, "C12_GPa": {"r²SCAN+rVV10": 136, "r²SCAN": 132, "PBEsol": 128, "LDA": 138, "HSE06": 132}, "C13_GPa": {"r²SCAN+rVV10": 100, "r²SCAN": 96, "PBEsol": 95, "LDA": 102, "HSE06": 98}, "C44_GPa": {"r²SCAN+rVV10": 95, "r²SCAN": 96, "PBEsol": 90, "LDA": 94, "HSE06": 98}, "sound_speed_along_c_km_per_s": {"r²SCAN+rVV10": 8.21, "r²SCAN": 8.17, "PBEsol": 8.0, "LDA": 8.18, "HSE06": 8.19}, "gap_eV": {"r²SCAN+rVV10": 1.99, "r²SCAN": 2.0, "PBEsol": 1.53, "LDA": 1.75, "HSE06": 2.9}, "lattice_constants_A": {"r²SCAN+rVV10": [3.162, 5.157], "r²SCAN": [3.169, 5.168], "PBEsol": [3.168, 5.168], "LDA": [3.138, 5.123], "HSE06": [3.171, 5.161]}, "what_explains_them_in_r²SCAN+rVV10": {"c_over_a": 1.631, "mean_u": 0.3766, "least_and_most_buckling_of_a_column_A": [0.58, 0.72], "volume_per_cation_site_A3": 22.33, "density_g_per_cm3": 5.941, "by_element": {"Ga": {"coordination": 3.9, "bond_A": 1.938, "bader_charge_e": 1.67, "born_charge_11_33_e": [2.65, 2.78], "shift_against_N_pm_per_MV_per_cm": 0.25, "shift_against_N_pm_per_percent_of_strain": 0.83}, "Zn": {"coordination": 4.0, "bond_A": 2.009, "bader_charge_e": 1.12, "born_charge_11_33_e": [1.86, 2.01], "shift_against_N_pm_per_MV_per_cm": 0.25, "shift_against_N_pm_per_percent_of_strain": 0.84}, "Si": {"coordination": 4.0, "bond_A": 1.783, "bader_charge_e": 3.13, "born_charge_11_33_e": [3.16, 3.29], "shift_against_N_pm_per_MV_per_cm": 0.14, "shift_against_N_pm_per_percent_of_strain": 0.62}, "N": {"coordination": 3.8, "bond_A": 1.922, "bader_charge_e": -1.75, "born_charge_11_33_e": [-2.63, -2.76]}}, "largest_shear_stress_that_the_held_shape_leaves_GPa": 0.3, "effective_polar_frequency_11_33_per_cm": [551, 528], "ions'_part_of_the_permittivity_33": {"linear": 5.34, "between fields of ±1 MV/cm": 5.34}, "with_the_ions_clamped": {"e33_C_per_m2": -0.85, "C33_GPa": 472}, "ions'_part_of_e33_C_per_m2": {"linear": 1.6, "between strains of ±0.5%": 1.6}}}}, "changes": {"from": "GaN, stress-free", "the wurtzite phase's static permittivity along c": {"r²SCAN+rVV10": 0.34, "r²SCAN": 0.36, "PBEsol": 0.4, "LDA": 0.39, "HSE06": 0.37, "methods_agree_on_the_sign": "yes"}, "the wurtzite phase's e33, in C/m²": {"r²SCAN+rVV10": -0.05, "r²SCAN": -0.06, "PBEsol": -0.04, "LDA": -0.03, "HSE06": -0.06, "methods_agree_on_the_sign": "yes"}, "the wurtzite phase's d33 with its plane clamped, in pm/V": {"r²SCAN+rVV10": -0.08, "r²SCAN": -0.1, "PBEsol": -0.05, "LDA": -0.03, "HSE06": -0.11, "methods_agree_on_the_sign": "too close to tell"}, "the wurtzite phase's thickness coupling kt², in %": {"r²SCAN+rVV10": -0.2, "r²SCAN": -0.2, "PBEsol": -0.2, "LDA": -0.2, "HSE06": -0.3, "methods_agree_on_the_sign": "yes"}, "the wurtzite phase's C33, in GPa": {"r²SCAN+rVV10": -9, "r²SCAN": -9, "PBEsol": -9, "LDA": -9, "HSE06": -11, "methods_agree_on_the_sign": "yes"}}, "r²SCAN+rVV10_structure_of_the_wurtzite_phase": {"cell_A": [[9.487, 0.0, 0.0], [0.0, 10.954, 0.0], [0.0, 0.0, 10.315]], "fractional_positions": {"Ga": "0.9984 0.9989 0.9990; 0.1679 0.2497 0.9975; 0.0005 0.1678 0.2502; 0.1660 0.4156 0.2515; 0.0028 0.9994 0.5017; 0.1703 0.2484 0.5023; 0.9995 0.1674 0.7505; 0.1705 0.4182 0.7448; 0.0000 0.4987 0.9972; 0.1707 0.7492 0.9981; 0.9985 0.6646 0.2521; 0.1689 0.9170 0.2527; 0.0012 0.5012 0.5016; 0.1642 0.7512 0.5025; 0.0010 0.6677 0.7505; 0.1675 0.9161 0.7510; 0.3356 0.9983 0.9972; 0.5009 0.2514 0.9976; 0.3341 0.1658 0.2508; 0.4980 0.4175 0.2512; 0.4958 0.2491 0.5044; 0.3353 0.1646 0.7503; 0.3337 0.5021 0.9973; 0.4985 0.7476 0.9956; 0.5021 0.9193 0.2526; 0.5015 0.7508 0.4991; 0.4994 0.9149 0.7509; 0.8312 0.2517 0.9981; 0.6640 0.1683 0.2515; 0.6635 0.0000 0.5021; 0.8329 0.2481 0.4999; 0.6649 0.1677 0.7510; 0.8318 0.4173 0.7482; 0.6665 0.5001 0.9958; 0.8312 0.7511 0.9979; 0.8296 0.9192 0.2534; 0.6651 0.5007 0.4993; 0.8342 0.7522 0.5011; 0.6661 0.6664 0.7473; 0.8334 0.9172 0.7510", "Zn": "0.3332 0.9997 0.5039; 0.4983 0.4191 0.7482; 0.3348 0.6662 0.7466; 0.6668 0.0007 0.9987", "Si": "0.3352 0.6608 0.2523; 0.3319 0.4990 0.4985; 0.8344 0.4181 0.2518; 0.6680 0.6637 0.2532", "N": "0.9987 0.9988 0.1889; 0.1667 0.2520 0.1873; 0.0012 0.1689 0.4374; 0.1773 0.4238 0.4398; 0.0001 0.0019 0.6892; 0.1665 0.2501 0.6894; 0.9988 0.1679 0.9407; 0.1678 0.4177 0.9369; 0.9875 0.4933 0.1935; 0.1820 0.7392 0.1959; 0.9985 0.6652 0.4371; 0.1620 0.9119 0.4356; 0.9998 0.4995 0.6875; 0.1610 0.7521 0.6862; 0.0006 0.6658 0.9439; 0.1657 0.9155 0.9422; 0.3347 0.9978 0.1872; 0.4997 0.2544 0.1888; 0.3330 0.1723 0.4348; 0.4873 0.4253 0.4400; 0.3329 0.9986 0.6965; 0.4993 0.2465 0.6877; 0.3339 0.1669 0.9403; 0.4992 0.4197 0.9469; 0.3312 0.5105 0.1933; 0.5015 0.7289 0.2001; 0.3334 0.6524 0.4270; 0.5039 0.9117 0.4355; 0.3272 0.4990 0.6635; 0.5067 0.7508 0.6817; 0.3332 0.6652 0.9419; 0.4966 0.9106 0.9395; 0.6669 0.0024 0.1940; 0.8313 0.2670 0.1932; 0.6648 0.1698 0.4388; 0.8339 0.4170 0.4233; 0.6673 0.0005 0.6894; 0.8337 0.2517 0.6863; 0.6673 0.1737 0.9376; 0.8336 0.4188 0.9377; 0.6806 0.5059 0.2000; 0.8180 0.7429 0.1936; 0.6688 0.6650 0.4230; 0.8334 0.9178 0.4404; 0.6731 0.5031 0.6816; 0.8338 0.7496 0.6875; 0.6668 0.6655 0.9385; 0.8388 0.9128 0.9372"}}, "run_times": ["one phase's search with PET-MAD, and its r²SCAN+rVV10 relaxations in our DFT code, 2 runs (96 atoms): 94 to 130 s each on 8 vCPUs (AMD EPYC).", "r²SCAN+rVV10 relaxations and responses to fields and strains, for 1 phase, in our DFT code (96 atoms): 104 s on one H200.", "the phases relaxed again in r²SCAN, in our DFT code, with steps from PET-MAD (96 atoms): 74 s on 8 vCPUs (AMD EPYC).", "r²SCAN relaxations and responses to fields and strains, for 1 phase, in our DFT code (96 atoms): 69 s on one H200.", "the phases relaxed again in PBEsol, in our DFT code, with steps from PET-MAD (96 atoms): 46 s on 8 vCPUs (AMD EPYC).", "PBEsol relaxations and responses to fields and strains, for 1 phase, in our DFT code (96 atoms): 77 s on one H200.", "the phases relaxed again in LDA, in our DFT code, with steps from PET-MAD (96 atoms): 59 s on 8 vCPUs (AMD EPYC).", "LDA relaxations and responses to fields and strains, for 1 phase, in our DFT code (96 atoms): 63 s on one H200.", "HSE06 relaxations and responses to fields and strains, for 1 phase, in our DFT code (96 atoms): 197 s on one H200."]}